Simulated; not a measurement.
{"formula": "Ag3Au3In2", "space_group": "Pmmm", "property": "plasma frequency and Fermi velocity", "method": {"name": "r²SCAN", "program": "The DFT code and BoltzTraP2 26.3.1", "known_error": "In our tests on 28 metals, its plasma frequencies missed the measured ones by 13% in the median and were mostly too high, most of all in the magnets Fe and FeSn, at 1.7 and 2.6 times the measured."}, "notes": ["BoltzTraP2 interpolated the bands from 1590 irreducible k-points. The sums over the Fermi surface are at 300 K, without spin–orbit coupling. The plasma frequency is Drude's, unscreened. All electrons are taken to have one mean free path λ, which isn't calculated. Correlations that make electrons heavier are left out."], "values": {"plasma_frequency_eV": 7.71, "rms_fermi_velocity_1e5_m_per_s": 12.4, "resistivity_times_mean_free_path_1e-16_ohm_m2": 10.5, "lowest_plasma_frequency_eV": 7.53, "highest_plasma_frequency_eV": 7.86, "resistivity_times_mean_free_path_along_best_axis_1e-16_ohm_m2": 10.1, "resistivity_times_mean_free_path_along_worst_axis_1e-16_ohm_m2": 10.9}, "structure": {"cell": {"a": 4.21, "b": 4.323, "c": 8.078}, "sites": [["Ag", "1a", 0, 0, 0], ["Ag", "2s", 0.5, 0, 0.248], ["Au", "1c", 0, 0, 0.5], ["Au", "1f", 0.5, 0.5, 0], ["Au", "1h", 0.5, 0.5, 0.5], ["In", "2r", 0, 0.5, 0.2521]], "relaxed_in": "r²SCAN", "starting_structure": "a calculated one from the Alexandria database"}, "ground_state": {"method": "r²SCAN", "program": "dft", "energy_above_hull_meV_per_atom": 41, "magnetic_order": "none"}, "notes_on_the_results": {"notes": ["The plasma frequency is 7.86 eV along c, 7.72 along a and 7.53 along b, with a root mean square of 7.71. On their own k-mesh, these sums have 0.27 states per eV and atom at the Fermi level.", "The resistivity times λ is 10.1 × 10⁻¹⁶ Ω m² along c, 10.5 along a and 10.9 along b, with a harmonic mean of 10.5."]}, "run_times": {"this_property": ["r²SCAN single point with band energies (8 atoms, 294 k-points, bands at 105 k-points): 25 s on 4 vCPUs (AMD EPYC).", "r²SCAN single point with band energies, 7 runs (8 atoms, 294 k-points): from 10 s (bands at 252 k-points) to 19 s (bands at 795 k-points) on 16 vCPUs, summing to 1.7 min.", "BoltzTraP2, band interpolation and Boltzmann transport, 4 runs (8 atoms): from 10 s (5 bands, 105 irreducible k-points) to 25 s (6 bands, 1,590 irreducible k-points) on 4 vCPUs (AMD EPYC), summing to 64 s.", "Together these used 34 vCPU-minutes."]}}